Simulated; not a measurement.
{"formula": "AlCmO3", "space_group": "R-3c", "property": "relaxed structure and formation energy", "method": {"name": "r²SCAN", "program": "dft", "known_error": "On compounds of Pa to Cm in our tests, with or without rVV10, it missed over 50 measured formation enthalpies by 0.07 to 0.08 eV per atom and 147 volumes by 2.2% on average."}, "notes": ["DFT took every step of the relaxation. No distortion of lower symmetry was looked for, except any that an order of spins or orbitals brings, so the crystal may be unstable against one.", "The values with spin–orbit coupling rest on a further run, with no atom moved and the spins started along c. All the others leave it out. With Pa to Cm we haven't tested the coupling's effect on the formation energy against measurement, and it can differ much between functionals and between programs.", "The hull is built from a list of measured and predicted phases of these elements, in the same method. Most of those were relaxed by a learned potential and then loosely by DFT, which in a few left the potential's cell as it was.", "In our tests the cohesive energies of Th to Cm missed by up to 1 eV per atom.", "The density takes Cm's mass number as 247.", "The formation energy is relative to fcc Al, antiferromagnetic distorted double hcp Cm and O₂ molecules.", "Nearly all the compounds of Cm from which the hull is built are copies of like elements' compounds, so a missing competing phase is likelier than usual.", "Curium has no stable isotope, so this crystal is radioactive.", "The gap in r²SCAN is typically 20 to 30% too narrow, by our tests.", "With spin–orbit coupling a gap in r²SCAN is usually too narrow, so it needn't be nearer the real one than the gap without.", "r²SCAN can choose the wrong magnetic order, or give one to a crystal that really has none."], "structure": {"cell": {"a": 5.333, "c": 12.881}, "sites": [["Al", "6b", 0, 0, 0], ["Cm", "6a", 0, 0, 0.25], ["O", "18e", 0.4444, 0, 0.25]], "relaxed_in": "r²SCAN", "before_relaxation": {"source": "a guess, made by putting other elements into another crystal's structure, with its cell estimated from like compounds, by learned potentials and a fit to DFT's volumes", "space_group": "R-3c", "cell": {"a": 5.302, "c": 12.864}, "sites": [["Al", "6b", 0, 0, 0], ["Cm", "6a", 0, 0, 0.25], ["O", "18e", 0.4605, 0, 0.25]]}}, "values": {"formation_energy_eV_per_atom": -3.473, "energy_above_hull_meV_per_atom": 0, "cohesive_energy_eV_per_atom": 6.65, "band_gap_eV": 4.03, "gap_is_direct": false, "least_direct_gap_eV": 4.07, "density_g_per_cm3": 10.12, "volume_Å3_per_atom": 10.57, "magnetic_order": "antiferromagnetic", "kind_of_order_is_decided_in_this_method": true, "net_moment_μB_per_formula_unit": 0.0, "formation_energy_with_spin_orbit_eV_per_atom": -3.455, "band_gap_with_spin_orbit_eV": 3.43, "dimensions_of_bonding": 3, "is_polar": false, "nearest_neighbours_Å": {"Al–O": 1.9, "Cm–O": 2.37}, "neighbours": {"Al": "6 O at 1.90 Å [AlO₆ octahedron]", "Cm": "12 O (3 at 2.37, 6 at 2.66 and 3 at 2.96 Å) [distorted CmO₁₂ cuboctahedron]", "O": "2 Al at 1.90 Å (162° apart) and 4 Cm (1 at 2.37, 2 at 2.66 and 1 at 2.96 Å)"}, "shortest_distances_of_other_pairs_Å": {"Al–Cm": 3.22, "Al–Al": 3.75, "Cm–Cm": 3.75}, "lowest_mixture_of_other_formulas": [{"formula": "Al5Cm3O12", "space_group": "Ia-3d", "share_of_atoms": 0.667, "formation_energy_eV_per_atom": -3.419, "structure_is_by_analogy": true}, {"formula": "AlCm3O6", "space_group": "Cmc2_1", "share_of_atoms": 0.333, "formation_energy_eV_per_atom": -3.476, "structure_is_by_analogy": true}], "energy_above_that_mixture_meV_per_atom": -35}, "notes_on_the_results": {"notes": ["Through its 6 O, Al shares faces with 8 Cm, and corners with 6 Al (Al–O–Al 162°). Through its 12 O, Cm shares faces with 8 Al and 6 Cm, and corners with 12 Cm.", "Another structure of this formula, one built by analogy in space group Pnma, lies 1 meV per atom below the crystal, which counts as a tie, and has nearly the same volume.", "The relaxed crystal is itself among the listed phases, one built by analogy with a form of CeAlO₃.", "The band gap is indirect, from the zone-boundary point k = (0, 0, 1.5) to a point near k = (0.42, 0, 0.87). The least direct gap lies at the zone-boundary point k = (0.5, 0, 0.5). Here k is in the reciprocal axes of the conventional cell."]}, "run_times": {"relaxation_and_ground_state": ["r²SCAN single point, 9 runs (spin-polarised): from 13 s (10 atoms, 4×4×4 k-mesh, light settings) to 55 s (10 atoms, 7×7×7 k-mesh) on 4 vCPUs (Intel Xeon), summing to 3.8 min.", "r²SCAN relaxation (10 atoms, 108 k-points, spin-polarised, 7 steps): 64 s on 4 vCPUs (Intel Xeon).", "r²SCAN single point with band energies (10 atoms, 7×7×7 k-mesh, bands at 67 k-points, spin-polarised): 23 s on 16 vCPUs (Intel Xeon).", "r²SCAN single point with band energies, 2 runs (10 atoms, spin-polarised): 23 s (4×4×4 k-mesh, bands at 11 k-points) and 60 s (7×7×7 k-mesh, bands at 26 k-points) on 4 vCPUs (Intel Xeon).", "r²SCAN+SOC single point with band energies (10 atoms, 4×4×4 k-mesh, bands at 11 k-points): 2.5 min on 4 vCPUs (Intel Xeon).", "r²SCAN+SOC single point with band energies (10 atoms, 4×4×4 k-mesh, with a search for the band edges over many further k-points): 3.2 min on 16 vCPUs (Intel Xeon).", "Together these used 92 vCPU-minutes."]}}